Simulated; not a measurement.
{"formula": "BeCdGe2P4", "space_group": "I-4", "property": "self-trapping of a carrier as a small polaron", "of": {"carrier": "hole"}, "method": {"name": "r²SCAN supercell at one k-point, searched from several distortions in PBEsol, with the carrier's self-interaction avoided by taking its energy from an orbital of the distorted, neutral cell and its forces from a run with a twentieth of it", "program": "VASP 6.6.1, with our DFT code for the permittivities", "known_error": "In 34 cases in oxides and halides, of which only three were free holes, it agreed with measurement on whether a carrier traps itself."}, "notes": ["A starting distortion around a single atom was calculated for P, and for no other element.", "Only a few of the crystal's bonds and sites were distorted, so a trap elsewhere isn't ruled out.", "The remaining notes are on the crystal's structure and ground state.", "The gap in r²SCAN is typically 20 to 30% too narrow, by our tests."], "values": {"trapping_energy_eV": 0.0}, "structure": {"cell": {"a": 5.444, "c": 10.735}, "sites": [["Be", "2a", 0, 0, 0], ["Cd", "2c", 0, 0.5, 0.25], ["Ge", "2b", 0, 0, 0.5], ["Ge", "2d", 0, 0.5, 0.75], ["P", "8g", 0.2247, 0.2538, 0.8854]], "relaxed_in": "r²SCAN", "starting_structure": "a calculated one from the Open Quantum Materials Database"}, "ground_state": {"method": "r²SCAN", "program": "our DFT code", "energy_above_hull_meV_per_atom": 44, "magnetic_order": "none"}, "notes_on_the_results": {"notes": ["The supercell has 48 atoms, and its images lie 10.1 Å apart. In that cell, at one mean-value k-point, away from Γ, VASP relaxed one starting distortion with PBEsol, in which it never bound the hole, and then that one with r²SCAN. In r²SCAN, at that k-point, the undistorted cell's highest filled orbital is 72% on P, 13% on Ge and 12% on Cd, counting only what lies within spheres about the atoms.", "No self-trapped hole was found. From the likeliest starting structure it spread too far to count as localised in both functionals, even when the forces that it exerts on the atoms were artificially increased. So the trapping energy is given as 0. A large polaron, wider than the cell, isn't ruled out."]}, "run_times": {"this_property": ["Our DFT code, r²SCAN single point (8 atoms, 75 k-points): 9 s on 4 vCPUs (Intel Xeon Platinum 8259CL).", "Our DFT code, r²SCAN DFPT Γ-point phonons, permittivity and Born charges with their ground state (8 atoms, 5×5×5 k-mesh, further k-points of its own for the field's response): 23 s on 16 vCPUs (AMD EPYC)."]}}